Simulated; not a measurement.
{"formula": "Y2CF", "space_group": "P2/m", "property": "relaxed structure and formation energy", "method": {"name": "r²SCAN", "program": "dft", "known_error": "On compounds other than oxides and halides in our tests, it missed measured formation enthalpies by 0.06 eV per atom and volumes by 1.6% on average. Its competing phases and elements may have used any of our builds. Put on one zero, their energies agreed within 0.13 meV per atom in nine of ten, but about one magnetic run in fifty ended in another state."}, "notes": ["A learned potential took the relaxation's first steps, and DFT finished it. No distortion of lower symmetry was looked for, except any that an order of spins or orbitals brings, so the crystal may be unstable against one.", "The hull is built from a list of measured and predicted phases of these elements, in the same method. Most of those were relaxed by a learned potential and then loosely by DFT, which in a few left the potential's cell as it was.", "In our tests the cohesive energies of 22 transition metals missed by 0.4 eV per atom on average, and a compound carries its elements' errors in proportion.", "A label such as Y1 counts that element's sites, in the structure's order.", "The formation energy is relative to hcp Y (ferromagnetic in r²SCAN, unlike the real metal; the moments lower that metal by about 40 meV per Y atom), graphite and F₂ molecules.", "Our list of phases has no other structure of this formula, so none was compared.", "r²SCAN can give a metal moments that are too large, or that the real one lacks, and can choose the wrong order."], "caution": "Some of these results are doubtful; see the notes after them.", "structure": {"cell": {"a": 6.228, "b": 3.642, "c": 6.375, "beta": 89.26}, "sites": [["Y", "2m", 0.2204, 0, 0.333], ["Y", "2n", 0.2105, 0.5, 0.8316], ["C", "1a", 0, 0, 0], ["C", "1f", 0, 0.5, 0.5], ["F", "2m", 0.3984, 0, 0.6682]], "relaxed_in": "r²SCAN", "before_relaxation": {"source": "a calculated one from the Alexandria database", "space_group": "P2/m", "cell": {"a": 6.327, "b": 3.635, "c": 6.374, "beta": 90.29}, "sites": [["Y", "2m", 0.2172, 0, 0.3371], ["Y", "2n", 0.2042, 0.5, 0.8323], ["C", "1a", 0, 0, 0], ["C", "1f", 0, 0.5, 0.5], ["F", "2m", 0.4076, 0, 0.6771]]}}, "values": {"formation_energy_eV_per_atom": -1.791, "energy_above_hull_meV_per_atom": 56, "cohesive_energy_eV_per_atom": 5.97, "band_gap_eV": 0.0, "states_at_fermi_level_per_eV_per_atom": 0.12, "unenhanced_sommerfeld_coefficient_mJ_per_K2_per_mol_of_atoms": 0.29, "density_g_per_cm3": 4.8, "volume_Å3_per_atom": 18.07, "magnetic_order": "antiferromagnetic", "kind_of_order_is_decided_in_this_method": true, "net_moment_μB_per_formula_unit": 0.0, "dimensions_of_bonding": 3, "is_polar": false, "nearest_neighbours_Å": {"Y–F": 2.37, "Y–C": 2.48}, "neighbours": {"Y1": "2 F at 2.37 and 2.42 Å, 3 C (2 at 2.51 and 1 at 2.54 Å) and 9 Y at 3.42 to 3.68 Å", "Y2": "2 F at 2.40 Å, 3 C (2 at 2.48 and 1 at 2.50 Å) and 9 Y at 3.37 to 3.68 Å", "C1": "6 Y (4 at 2.48 and 2 at 2.54 Å)", "C2": "6 Y (2 at 2.50 and 4 at 2.51 Å)", "F": "4 Y (1 at 2.37, 2 at 2.40 and 1 at 2.42 Å)"}, "lowest_mixture_of_other_formulas": [{"formula": "Y2CF2", "space_group": "P-3m1", "share_of_atoms": 0.625, "formation_energy_eV_per_atom": -2.704, "structure_is_by_analogy": true}, {"formula": "Y2C", "space_group": "R-3m", "share_of_atoms": 0.375, "formation_energy_eV_per_atom": -0.418, "structure_is_from": "the Materials Project"}], "energy_above_that_mixture_meV_per_atom": 56}, "notes_on_the_results": {"notes": ["The states at the Fermi level are averaged over about 0.1 eV. Its bands overlap so little that this average may be what gives it most of them, so they and the Sommerfeld coefficient are only rough.", "Through its 3 C and 2 F, Y1 shares edges with 6 Y, and corners with 9 Y (Y–C/F–Y 93 to 180°). Through its 3 C and 2 F, Y2 shares edges with 7 Y, and corners with 7 Y (Y–C/F–Y 94 to 180°).", "It has no gap, as the valence and conduction bands overlap, by at least 0.14 eV.", "Its bands, in r²SCAN, touch or overlap only slightly, and that functional can close a real gap."]}, "run_times": {"relaxation_and_ground_state": ["The learned potential PET-MAD, first guess at the structure, which DFT may not use (8 atoms): 14 s on 4 vCPUs (AMD EPYC).", "r²SCAN single point, 9 runs (8 atoms): from 8 s (216 k-points, light settings) to 41 s (216 k-points, spin-polarised, light settings) on 4 vCPUs, summing to 2.8 min.", "r²SCAN single point, 5 runs: from 8 s (16 atoms, 112 k-points, spin-polarised, light settings) to 24 s (16 atoms, 120 k-points, spin-polarised, light settings) on 16 vCPUs, summing to 73 s.", "r²SCAN relaxation, 3 runs (5 steps): from 9 s (8 atoms, 240 k-points) to 26 s (16 atoms, 120 k-points, spin-polarised) on 16 vCPUs (Intel Xeon), summing to 52 s.", "r²SCAN single point with band energies, 3 runs (16 atoms, 288 k-points, spin-polarised): from 23 s (bands at 20 k-points) to 63 s (bands at 236 k-points) on 16 vCPUs (Intel Xeon), summing to 1.9 min.", "Together these used 77 vCPU-minutes."]}}